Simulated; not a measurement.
{"formula": "Pb5SnSe6", "space_group": "C2/m", "property": "Bader charges", "method": {"name": "r²SCAN+rVV10, with Bader's analysis of the density", "program": "our DFT code", "known_error": "In our tests on over 100 crystals, our DFT code's and VASP's mean charges of an element differed by 0.01 e in the median, and by about 0.3 e at most, in perchlorates, where our DFT code's match a calculation with all the electrons."}, "notes": ["A Bader charge is not an oxidation state: in a salt it's usually smaller, and in an alloy it also counts how the atoms share the space.", "Our own script averages the atoms' charges, and gives any maximum of the density on a bond between two like atoms of a non-metal or metalloid to those atoms.", "The values leave out spin–orbit coupling.", "The remaining notes are on the crystal's structure and ground state.", "The ground state's two gaps alone don't show whether spin–orbit coupling has inverted the bands.", "Without spin–orbit coupling, the gap in r²SCAN+rVV10 of a compound of Pb, Bi or Po can be far wider than the real one, as it is in PbTe and Bi₂Te₃.", "With spin–orbit coupling a gap in r²SCAN+rVV10 is usually too narrow, unless the bands are inverted, so it needn't be nearer the real one than the gap without."], "structure": {"cell": {"a": 7.492, "b": 12.977, "c": 7.49, "beta": 109.47}, "sites": [["Pb", "2a", 0, 0, 0], ["Pb", "4g", 0, 0.3321, 0], ["Pb", "4h", 0, 0.1663, 0.5], ["Sn", "2d", 0, 0.5, 0.5], ["Se", "4i", 0.2545, 0, 0.7486], ["Se", "8j", 0.2464, 0.3357, 0.7467]], "relaxed_in": "r²SCAN+rVV10", "starting_structure": "a calculated one from the Alexandria database"}, "values": {"mean_charges_e": {"Pb": 0.94, "Sn": 0.95, "Se": -0.94}, "mean_basin_volumes_Å3": {"Pb": 25.6, "Sn": 24.0, "Se": 31.9}}, "ground_state": {"method": "r²SCAN+rVV10", "program": "our DFT code", "energy_above_hull_meV_per_atom": 10, "magnetic_order": "none"}, "run_times": {"this_property": ["Our DFT code, r²SCAN+rVV10 single point with Bader charges (12 atoms, 5×5×5 k-mesh): 15 s on 16 vCPUs (Intel Xeon)."]}}